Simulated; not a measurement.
{"formula": "Ba5In4Te4S7", "space_group": "Imm2", "property": "the band gap in LAK, TASK, mTASK or HLE17, semilocal stand-ins for a hybrid", "method": {"name": "a meta-GGA made for gaps, starting from the crystal as relaxed in r²SCAN+rVV10", "program": "VASP 6.6.1", "settings": {"functional": "mTASK"}, "run_in": "mTASK", "in_general": "Each meta-GGA is self-consistent on the ground state's structure and magnetic order, without spin–orbit coupling. Against measured gaps, our mean signed errors for s–p semiconductors and for insulators over 4.5 eV were: TASK +0.1 and −0.5 eV, mTASK +0.4 and +0.5, LAK −0.2 and −2.4, HLE17 −0.3 and −1.7, and r²SCAN −0.6 and −2.5. All were low for oxides with empty d shells, and TASK averaged −0.7 in oxides and fluorides. VASP gives the levels, and our own scripts find the band edges. Any check in GPAW calls Libxc through a wrapper of our own for LAK and HLE17, and makes some of its PAW files afresh."}, "structure": {"cell": {"a": 4.391, "b": 39.104, "c": 7.361}, "sites": [["Ba", "2a", 0, 0, 0], ["Ba", "4d", 0, 0.1134, 0.1506], ["Ba", "4d", 0, 0.1846, 0.6505], ["In", "4d", 0, 0.302, 0.6298], ["In", "4d", 0, 0.4458, 0.0092], ["Te", "4d", 0, 0.0893, 0.6524], ["Te", "4d", 0, 0.2407, 0.0633], ["S", "2b", 0, 0.5, 0.1831], ["S", "4d", 0, 0.3418, 0.8835], ["S", "4d", 0, 0.3474, 0.3977], ["S", "4d", 0, 0.4476, 0.6744]], "relaxed_in": "r²SCAN+rVV10", "starting_structure": "a measured one from the Crystallography Open Database"}, "values": {"band_gap_in_mTASK_in_eV": 2.63, "excess_of_the_least_direct_gap_over_the_band_gap_in_mTASK_in_eV": 0}, "notes_on_the_results": {"notes": ["Band gap in mTASK, by VASP, on the structure that r²SCAN+rVV10 gave: 2.63 eV, direct, at Γ.", "Band gap in r²SCAN+rVV10 itself, by our DFT code in the ground state: 1.66 eV, direct, at Γ."]}, "run_times": {"this_calculation": ["VASP, mTASK ground state and band-edge search (20 atoms, 36 k-points): 34 min on 16 vCPUs (AMD EPYC)."]}}